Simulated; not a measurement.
{"formula": "LiLa2ReO6", "space_group": "P2_1/c", "property": "surface energy and band edges", "of": {"face": "(0 1 0)", "termination": "O, with O at 0.45 Å beneath it as cut"}, "method": {"name": "r²SCAN on a slab", "program": "dft", "known_error": "Magnets with a gap are untested, and on ten faces of other crystals ionisation energies were on average 0.8 eV too low in r²SCAN and 0.4 eV off in HSE06, and up to 1.7 and 1.1 too low."}, "notes": ["The moments are sizes, for each element's outermost atoms, however deep those lie. Each is within a sphere whose radius is about 0.4 of its atom's shortest bond, so a change in that bond at the face changes the value by that alone.", "The cut isn't flat, but goes round some atoms.", "The cut breaks 18.3 La–O (2.46 to 2.79 Å) and 9.1 Li–O (2.11 to 2.17 Å) bonds per nm², for the two new faces together.", "The slab's atoms weren't shaken in DFT, so any distortion that orders the orbitals at the face may have been missed. In our tests with a U on six faces whose ions have a choice of orbitals, shaking lowered two surface energies, by 12 and 23%.", "The slab is bare and stoichiometric. A learned potential (PET-OMat) chose its cut and starting positions, from which r²SCAN relaxed it, with its middle held. A reconstruction may have been missed.", "The values leave out spin–orbit coupling.", "The remaining notes are on the crystal's structure and ground state.", "The magnetic orders were compared without spin–orbit coupling, which is strong on Re, and can change which is lowest.", "r²SCAN can choose the wrong magnetic order, or give one to a crystal that really has none."], "caution": "Some of these results are doubtful; see the notes after them.", "values": {"surface_energy_J_per_m2": 0.94, "ionisation_energy_eV": 3.97, "electron_affinity_eV": 3.57, "gap_at_face_eV": 0.4, "tensile_surface_stress_averaged_over_directions_N_per_m": -0.5, "outer_atoms_move_out_from_slab_middle_A": {"O": -0.23}, "moment_within_spheres_of_topmost_atoms_μB": {"Re": 0.34}, "their_moment_within_spheres_in_the_crystal_μB": {"Re": 0.85}}, "structure": {"cell": {"a": 5.603, "b": 5.715, "c": 9.555, "beta": 125.19}, "sites": [["Li", "2a", 0, 0, 0], ["La", "4e", 0.2337, 0.0508, 0.747], ["Re", "2d", 0.5, 0, 0.5], ["O", "4e", 0.1653, 0.1995, 0.4541], ["O", "4e", 0.2637, 0.7224, 0.4551], ["O", "4e", 0.3449, 0.0192, 0.259]], "relaxed_in": "r²SCAN", "starting_structure": "a calculated one from the Materials Project", "slab": {"atoms": 120, "thickness_A": 17.1, "surface_cell": {"a": 7.81, "b": 11.21, "gamma": 90.7}}}, "ground_state": {"method": "r²SCAN", "program": "dft", "energy_above_hull_meV_per_atom": 35, "magnetic_order": "antiferromagnetic"}, "notes_on_the_results": {"notes": ["The slab was started in the crystal's magnetic order, and no other was tried, but the spins of some Re atoms near a face turned over.", "A calculation of the band edges in HSE06 failed, since the slab's spins changed in one of its runs.", "The surface stress isn't converged with thickness: a thinner slab gives -0.8 N/m.", "The remaining notes are on the crystal's structure and ground state.", "Without a U, the gap in r²SCAN of a compound with moments on an open d shell can be several times too narrow."]}, "run_times": {"this_property": ["The learned potential PET-OMat, first guess at the structure, which DFT may not use (40 atoms): 12 s on 4 vCPUs (AMD EPYC).", "The learned potential PET-OMat, screening and relaxations of candidate slabs, 4 runs: from 3.0 min (at most 96 atoms, 1 face) to 16 min (at most 200 atoms, 8 faces) on 16 vCPUs, summing to 28 min.", "r²SCAN relaxation in a fixed cell, 6 runs (spin-polarised, cell with vacuum): from 3.0 min (80 atoms, 6 k-points, 13 steps) to 22 min (120 atoms, 9 k-points, 15 steps) on 16 vCPUs, summing to 56 min.", "r²SCAN single point, 14 runs (spin-polarised): from 62 s (40 atoms, 72 k-points) to 23 min (120 atoms, 16 k-points, cell with vacuum) on 16 vCPUs (Intel Xeon), summing to 81 min.", "r²SCAN single point (120 atoms, 49 k-points, spin-polarised, cell with vacuum): 17 min on 32 vCPUs (Intel Xeon).", "r²SCAN single point with band energies, 4 runs (spin-polarised): from 19 s (40 atoms, 36 k-points, bands at 1 k-point) to 25 min (120 atoms, 16 k-points, bands at 20 k-points, cell with vacuum) on 16 vCPUs (Intel Xeon), summing to 35 min.", "HSE06 single point (40 atoms, 16 k-points, spin-polarised): 71 s on 32 vCPUs (AMD EPYC).", "HSE06 single point, 2 runs (80 atoms, spin-polarised, cell with vacuum): 9.2 min (4 k-points) and 20 min (6 k-points) on 16 vCPUs (Intel Xeon).", "Together these used 71 vCPU-hours.", "These runs were for 4 cuts of its faces together."]}}